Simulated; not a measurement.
{"formula": "Ca2As2O7", "space_group": "C2/m", "property": "elastic stiffness", "method": {"name": "r²SCAN, from the stresses under strains of about 1% with the atoms relaxed, at 0 K", "program": "dft", "known_error": "In our tests of r²SCAN on semiconductors and insulators without moments, the bulk modulus was typically 6% from the measured one (167 crystals), and the shear modulus 4%, mostly too high (57)."}, "notes": ["The constants are the independent ones, in Voigt's notation, with x along a and y in the plane of a and b.", "The first three moduli are a polycrystal's, as Hill's means of Reuss's and Voigt's bounds, and they give the sound speeds and the Debye temperature. The hydrostatic bulk modulus is a single crystal's, in the limit of zero pressure. The minimum conductivity is Cahill's estimate of what vibrations alone would carry in the same solid fully disordered, at high temperature, and isn't the crystal's.", "An elastically stable crystal can still have unstable vibrations.", "The remaining notes are on the crystal's structure and ground state.", "A real form can lie above another if it is made at high pressure or temperature. DFT can also misrank two forms, as r²SCAN puts rutile above anatase, and hcp Co above bcc.", "The gap in r²SCAN is typically 20 to 30% too narrow, by our tests."], "caution": "The crystal's structure or ground state is in some doubt; see the notes after the results.", "values": {"bulk_modulus_GPa": 88.5, "shear_modulus_GPa": 38.8, "young_modulus_GPa": 102, "poisson_ratio": 0.31, "elastically_stable": true, "elastic_constants_GPa": {"C11": 169, "C12": 50.4, "C13": 65.0, "C22": 122, "C23": 80.4, "C33": 124, "C44": 54.8, "C55": 54.3, "C66": 37.0, "C15": -14.0, "C25": 25.1, "C35": 9.2, "C46": 18.2}, "density_g_per_cm3": 3.59, "hydrostatic_bulk_modulus_GPa": 87.3, "bulk_modulus_bounds_GPa": [87.3, 89.7], "shear_modulus_bounds_GPa": [33.7, 43.9], "universal_anisotropy_index": 1.5, "bulk_over_shear_modulus": 2.28, "young_moduli_along_x_y_z_GPa": [125, 61.6, 64.5], "linear_compressibilities_along_x_y_z_per_TPa": [2.88, 5.31, 3.27], "longitudinal_sound_speed_km_per_s": 6.25, "transverse_sound_speed_km_per_s": 3.29, "mean_sound_speed_km_per_s": 3.68, "debye_temperature_K": 450, "minimum_lattice_thermal_conductivity_W_per_m_K": 1.2}, "structure": {"cell": {"a": 7.064, "b": 9.321, "c": 4.909, "beta": 101.5}, "sites": [["Ca", "4g", 0, 0.3067, 0], ["As", "4i", 0.226, 0, 0.4092], ["O", "2c", 0, 0, 0.5], ["O", "4i", 0.381, 0, 0.7135], ["O", "8j", 0.234, 0.1494, 0.2236]], "relaxed_in": "r²SCAN", "starting_structure": "a calculated one from the Materials Project"}, "ground_state": {"method": "r²SCAN", "program": "dft", "energy_above_hull_meV_per_atom": 9, "magnetic_order": "none"}, "notes_on_the_results": {"notes": ["The remaining notes are on the crystal's structure and ground state.", "The crystal lies 9 meV per atom above another structure of this formula, one built by analogy with a form of Ca₂V₂O₇, in space group P-1."]}, "run_times": {"this_property": ["r²SCAN relaxation in a fixed cell for the elastic constants, 9 runs (11 atoms, 120 k-points): from 5 s (1 step) to 43 s (6 steps) on 16 vCPUs, summing to 2.8 min."]}}